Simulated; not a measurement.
{"material": "amorphous Sb₅₆Te₂₉Se₁₅", "family": "selector and phase-change alloys", "design": {"base": "Sb", "second": "Te", "second_percent": 29, "third": "Se", "third_percent": 15, "fourth": null, "fourth_percent": 0}, "nominal_atomic_percent": {"Sb": 56.0, "Se": 15.0, "Te": 29.0}, "method": "One cell of this glass, which learned potentials quenched from the melt and DFT then relaxed. One cell's values scatter about the glass's. The melts were cooled under a load, which was chosen to bring six trial glasses near their measured densities. So fast a quench leaves more disorder than a real glass has, and the composition may really crystallise or unmix. The cells were relaxed in r²SCAN+rVV10 at one k-point, without spin, first by VASP and then more tightly by our DFT code, which moved this cell's atoms by up to 0.72 Å. The density, the neighbours, the spectrum and HSE06's levels are our DFT code's, of the cells as it left them. The moduli, the formation energy and any dielectric constant are VASP's, of the cells as VASP had left them. A cell counts as relaxed if no force is over 0.15 eV/Å. A learned potential proposes how the ions follow a strain or a field, and directions in which it slides are pinned. That can leave one cell's modulus a fifth too high. The moduli are Voigt's averages, an upper bound. Neighbours are counted within 0.4 Å of the sum of their covalent radii but not across four-membered rings, and their means are over the atoms. The mean bond length averages each kind of bond's median. The formation energy is from the elements' crystals and molecules, whose runs had their own cutoff and k-meshes, with no correction. The electrons' responses are plain r²SCAN's. The spectrum is our DFT code's, of independent electrons on a 2×2×2 mesh, with the empty bands raised by HSE06's shift. Tauc's line is fitted where α is 100,000 to 400,000 per cm. The index is at 1550 nm, from that spectrum alone. The index leaves out the defects' absorption, below the Tauc gap or under 0.25 eV in r²SCAN. A nearly gapless cell's index can be a fifth from the others'. In plain r²SCAN this cell's gap is 0.29 eV at Γ, but 0.10 eV on the spectrum's mesh, so a gap at Γ overstates its band gap.", "check_against_measurements": {"summary": "Against measurements on chalcogenide films and glasses, this method's mean error, and its root-mean-square error in a change, were: density 3% low and 4% (32 cases, and 1 with no value); Young's modulus 14% low and 20% (32 cases); index 7% high and 11% (18 cases); dielectric constant κ 4% high and 24% (8 cases, and 2 with no value); Tauc gap 22% low and 29% (27 cases). Over amorphous materials of all sorts, they were 1% high and 2% for 50 bond lengths, and 1% high and 13% for 53 coordination numbers. Between like materials the Tauc gap did no better than predicting no change. There were too few cases to judge dielectric constant κ. No formation energy or thermal conductivity was compared. The check didn't have our DFT code's relaxation, spectra and levels, so the errors with those are untested.", "properties": {"density": {"bar": "met", "least_change_taken_as_resolved": "10%"}, "Young's modulus": {"bar": "missed, with an error in a change of 20%, against a bar of 13% and 44% for predicting no change", "least_change_taken_as_resolved": "22%"}, "refractive index": {"bar": "missed, with an error in a change of 11%, against a bar of 3.5% and 22% for predicting no change", "least_change_taken_as_resolved": "13%"}, "mean bond length": {"bar": "missed, with an error in a change of 2.7% among films, against a bar of 2% and 22% for predicting no change", "least_change_taken_as_resolved": "4%"}, "mean coordination number": {"bar": "missed, with an error in a change of 13% (15% among films), against a bar of 10% and 69% for predicting no change", "least_change_taken_as_resolved": "17%"}}, "failed": {"Tauc gap, between like materials": "an error in a change of 29%, against a bar of 9% and 24% for predicting no change"}}, "atoms_in_the_cell": {"Sb": 56, "Se": 15, "Te": 29}, "density_g_per_cm3": 5.857, "youngs_modulus_gpa": null, "mean_coordination": 2.7, "mean_bond_length_angstrom": 2.83, "formation_energy_ev_per_atom": -0.006, "refractive_index": 5.019, "tauc_gap_ev": 0.633, "bulk_modulus_gpa": null, "shear_modulus_gpa": null, "hse06_gap_between_levels_at_gamma_ev": 0.381, "failures": ["It gave no response to a field. As VASP had left it, its gap in r²SCAN is under 0.25 eV, which is too narrow for a finite field."], "structure_from_the_learned_potential": {"cubic_cell_side_angstrom": 14.628, "positions_angstrom": {"Sb": [[13.283, 14.015, 7.54], [9.285, 5.709, 3.23], [4.443, 2.871, 12.864], [1.489, 5.366, 7.926], [9.771, 2.035, 13.048], [0.27, 11.666, 0.328], [6.798, 9.273, 9.797], [0.713, 13.822, 3.647], [5.797, 5.286, 2.962], [8.094, 14.179, 5.169], [9.468, 11.095, 3.144], [1.048, 4.713, 2.309], [11.267, 2.067, 1.138], [8.625, 8.26, 6.744], [8.943, 3.639, 6.792], [13.369, 13.785, 13.573], [3.49, 7.529, 9.287], [3.976, 14.252, 4.473], [10.833, 7.063, 5.326], [2.147, 6.99, 13.964], [9.017, 12.24, 8.899], [0.698, 10.255, 8.317], [13.489, 10.474, 4.759], [7.815, 0.278, 9.226], [10.368, 3.215, 4.181], [10.795, 13.45, 4.193], [11.058, 13.111, 10.822], [12.894, 9.569, 0.281], [11.478, 9.039, 3.316], [5.868, 6.789, 0.523], [3.153, 12.877, 12.492], [1.889, 2.101, 14.067], [5.659, 14.622, 7.092], [3.717, 10.977, 5.408], [2.495, 2.21, 6.058], [13.151, 9.388, 11.968], [9.71, 6.281, 10.019], [10.183, 7.323, 14.165], [14.395, 3.268, 6.621], [4.05, 4.563, 6.641], [8.05, 1.749, 3.257], [6.991, 4.798, 11.76], [2.682, 4.025, 10.623], [3.638, 0.974, 9.049], [12.106, 2.226, 9.571], [7.701, 10.343, 13.887], [3.812, 8.625, 1.316], [13.225, 8.425, 7.304], [5.166, 11.852, 7.829], [0.792, 7.212, 5.725], [5.919, 9.797, 3.82], [7.95, 10.995, 5.552], [10.558, 10.593, 12.149], [2.244, 11.505, 2.604], [5.735, 13.984, 0.466], [13.911, 6.553, 9.43]], "Se": [[13.567, 0.763, 0.994], [5.962, 13.253, 3.023], [0.142, 6.777, 1.04], [1.219, 8.486, 10.295], [13.185, 12.403, 2.952], [4.379, 9.545, 10.656], [3.149, 14.015, 0.438], [0.828, 9.431, 3.3], [1.566, 10.777, 12.943], [3.909, 6.163, 11.469], [11.143, 11.504, 14.589], [3.521, 4.963, 0.248], [7.736, 6.16, 8.19], [2.915, 8.905, 6.709], [0.02, 1.927, 9.05]], "Te": [[8.011, 8.527, 1.535], [6.094, 2.197, 0.64], [5.288, 3.491, 8.973], [3.582, 2.181, 3.384], [6.14, 7.248, 5.053], [8.708, 4.851, 14.074], [3.082, 6.116, 3.731], [13.671, 5.168, 4.335], [8.954, 13.98, 12.658], [4.946, 10.653, 14.283], [12.438, 2.62, 12.329], [5.241, 0.517, 11.43], [1.048, 12.956, 6.323], [7.658, 7.913, 12.166], [6.485, 3.007, 5.542], [9.723, 0.855, 7.198], [11.415, 11.973, 6.721], [13.86, 12.1, 10.001], [0.621, 4.306, 12.634], [1.032, 0.225, 12.044], [9.65, 14.471, 1.568], [8.76, 3.036, 10.372], [2.866, 12.6, 9.32], [12.91, 1.119, 5.118], [10.336, 8.988, 9.058], [11.772, 4.803, 8.224], [7.034, 11.786, 11.002], [12.224, 6.669, 12.138], [11.542, 5.822, 1.521]]}}, "structure_relaxed_by_dft": {"cubic_cell_side_angstrom": 14.915, "positions_angstrom": {"Sb": [[13.622, 14.116, 7.777], [9.486, 6.106, 3.406], [4.497, 2.833, 13.06], [1.364, 5.344, 8.014], [9.423, 2.221, 13.637], [0.439, 11.652, 0.312], [6.947, 9.249, 9.934], [0.521, 14.226, 3.805], [6.015, 5.541, 2.987], [8.558, 0.041, 5.265], [9.619, 11.502, 3.293], [1.565, 4.785, 2.127], [12.59, 2.263, 1.367], [9.022, 8.537, 6.913], [8.582, 3.926, 6.908], [13.738, 13.731, 13.92], [3.564, 7.56, 9.319], [4.398, 14.25, 4.322], [11.13, 7.559, 5.282], [2.423, 7.409, 14.253], [9.219, 12.659, 9.217], [0.878, 10.352, 8.278], [13.799, 10.7, 4.766], [8.082, 0.386, 9.542], [10.474, 3.764, 4.724], [11.083, 13.852, 4.431], [11.283, 13.443, 11.139], [13.201, 9.694, 0.225], [11.659, 9.508, 3.278], [5.943, 7.115, 0.597], [3.182, 12.904, 12.81], [1.84, 2.093, 14.031], [6.006, 14.652, 7.643], [4.039, 11.12, 5.675], [2.62, 2.129, 6.431], [13.25, 9.282, 12.237], [10.147, 6.74, 10.252], [10.034, 6.988, 14.607], [14.8, 3.207, 6.62], [4.333, 4.492, 6.888], [8.63, 2.11, 3.253], [5.984, 5.216, 11.111], [1.709, 3.324, 10.119], [3.887, 0.59, 9.464], [11.779, 2.896, 10.088], [7.81, 10.396, 13.913], [3.86, 8.943, 1.459], [13.668, 8.614, 7.222], [5.506, 11.944, 8.497], [0.77, 7.442, 5.404], [6.131, 9.923, 4.051], [8.228, 11.082, 5.758], [10.84, 10.879, 12.423], [2.77, 12.203, 3.167], [5.711, 14.288, 0.301], [14.202, 6.728, 9.354]], "Se": [[14.374, 0.377, 0.988], [6.48, 13.957, 2.793], [0.392, 6.716, 0.822], [1.264, 8.627, 10.278], [13.599, 12.528, 2.925], [4.523, 9.481, 10.803], [3.142, 14.202, 0.454], [0.611, 9.18, 3.464], [1.454, 10.931, 12.939], [3.475, 5.859, 11.354], [11.462, 11.705, 14.861], [3.759, 5.274, 0.04], [6.535, 6.687, 8.99], [3.058, 8.962, 6.643], [14.653, 1.92, 9.076]], "Te": [[8.291, 8.863, 1.423], [5.823, 2.221, 0.567], [5.643, 3.187, 9.126], [3.128, 1.824, 3.674], [6.417, 7.359, 5.203], [8.309, 4.798, 14.889], [3.351, 6.162, 3.873], [14.358, 5.1, 4.126], [9.362, 14.162, 13.077], [5.101, 10.871, 14.637], [12.21, 2.738, 13.471], [5.43, 0.406, 11.853], [1.037, 13.217, 6.384], [7.802, 7.972, 12.329], [6.346, 2.924, 5.487], [9.864, 1.38, 7.506], [11.608, 12.308, 6.804], [14.103, 12.183, 9.886], [0.434, 4.086, 12.516], [1.06, 14.902, 12.227], [10.349, 0.574, 1.553], [9.17, 3.591, 11.121], [3.031, 12.659, 9.652], [13.064, 1.082, 4.986], [10.817, 9.289, 9.132], [11.819, 5.095, 8.284], [7.076, 12.148, 11.103], [12.145, 6.593, 12.286], [11.747, 6.025, 1.705]]}}, "structure_as_vasp_had_left_it": {"cubic_cell_side_angstrom": 14.958, "positions_angstrom": {"Sb": [[13.887, 14.134, 7.598], [9.591, 6.123, 3.383], [4.514, 2.742, 13.2], [1.391, 5.489, 8.146], [9.35, 2.319, 13.447], [0.39, 11.751, 0.378], [6.958, 9.227, 9.926], [0.291, 14.478, 3.554], [5.893, 5.44, 2.972], [8.446, 14.909, 5.233], [9.641, 11.517, 3.403], [1.531, 4.998, 2.205], [12.25, 2.264, 1.257], [9.198, 8.481, 6.972], [8.567, 3.923, 6.852], [13.713, 13.741, 13.892], [3.548, 7.605, 9.421], [3.984, 14.174, 4.57], [11.298, 7.531, 5.276], [2.506, 7.578, 14.387], [9.279, 12.762, 9.169], [0.986, 10.434, 8.229], [13.752, 10.868, 4.813], [8.101, 0.434, 9.47], [10.383, 3.657, 4.598], [11.002, 13.942, 4.246], [11.367, 13.596, 11.068], [13.2, 9.79, 0.191], [11.724, 9.521, 3.272], [6.058, 7.01, 0.557], [3.221, 12.916, 12.891], [1.857, 1.981, 14.158], [5.924, 14.731, 7.633], [4.382, 10.949, 5.655], [2.485, 2.114, 6.614], [13.409, 9.466, 12.241], [10.258, 6.819, 10.267], [9.984, 6.7, 14.583], [14.792, 3.365, 6.831], [4.246, 4.435, 7.008], [8.412, 2.06, 3.221], [5.971, 5.244, 11.21], [1.749, 3.518, 10.312], [3.89, 0.564, 9.607], [11.848, 2.931, 10.075], [7.995, 10.375, 13.893], [4.097, 9.019, 1.505], [13.733, 8.754, 7.208], [5.605, 12.001, 8.548], [0.835, 7.474, 5.603], [6.454, 9.633, 4.098], [8.317, 10.989, 5.882], [10.952, 11.006, 12.346], [2.656, 11.54, 3.33], [5.706, 14.221, 0.521], [14.171, 6.853, 9.385]], "Se": [[14.159, 0.489, 0.868], [6.109, 13.732, 3.092], [0.439, 6.995, 0.919], [1.277, 8.764, 10.289], [13.505, 12.582, 2.836], [4.594, 9.493, 10.925], [3.14, 14.004, 0.465], [0.807, 9.518, 3.608], [1.483, 10.951, 13.086], [3.425, 5.872, 11.454], [11.48, 11.838, 14.817], [3.764, 5.363, 0.075], [6.521, 6.674, 9.058], [3.27, 8.921, 6.732], [14.665, 2.097, 9.244]], "Te": [[8.512, 8.723, 1.285], [5.67, 2.134, 0.768], [5.622, 3.21, 9.233], [3.019, 1.824, 3.853], [6.612, 7.059, 5.266], [8.177, 4.58, 0.145], [3.357, 6.387, 3.877], [14.369, 5.356, 4.209], [9.489, 14.231, 13.047], [5.281, 10.884, 14.618], [12.146, 2.85, 13.351], [5.514, 0.36, 11.98], [1.096, 13.047, 5.983], [7.945, 7.978, 12.295], [6.272, 2.892, 5.556], [9.853, 1.374, 7.395], [11.697, 12.534, 6.702], [14.229, 12.26, 9.751], [0.421, 4.023, 12.764], [1.107, 14.908, 12.27], [10.057, 0.511, 1.432], [9.132, 3.754, 11.003], [3.089, 12.686, 9.626], [13.466, 1.261, 4.814], [10.895, 9.406, 9.12], [11.892, 5.17, 8.271], [7.195, 12.212, 11.091], [12.309, 6.774, 12.243], [11.828, 6.011, 1.632]]}}, "notes_on_the_results": {"why_null": "Values of youngs_modulus_gpa, bulk_modulus_gpa and shear_modulus_gpa that aren't known to be sound are left out."}, "run_times": ["melt and quench on a learned NEP in LAMMPS, and an anneal on PET-MAD-S 1.6, 6 runs (100 atoms): 879 to 1,200 s each on 4 vCPUs (AMD EPYC, Intel Xeon).", "r²SCAN+rVV10 relaxation in our DFT code, 6 runs (100 atoms): 94 to 240 s each on 8 vCPUs (AMD EPYC).", "r²SCAN optical spectrum and HSE06 levels in our DFT code, 6 runs (100 atoms): 135 to 349 s each on 16 vCPUs (AMD EPYC, Intel Xeon)."]}